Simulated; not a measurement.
{"formula": "Sc5Bi4Se", "space_group": "I4/mmm", "property": "electron–phonon coupling and superconductivity", "method": {"name": "Harmonic phonons and their coupling to the electrons by linear response in r²SCAN, without spin–orbit coupling, and then the isotropic Eliashberg equations, with an assumed μ* of 0.13, the conventional value (arXiv:cond-mat/9604124), which we take at the phonons' root mean square energy", "program": "dft", "known_error": "In our tests on 39 superconductors it gave 0.3 to 5.5 times the measured transition temperature, and typically 1.3 times, on 20 its λ was typically 1.5 times the value inferred from experiment, and a few metals that hardly superconduct, or don't, got transitions of up to 12 K."}, "notes": ["The mesh of phonons stands for a supercell 13 Å wide. The electrons' smearing of 0.4 eV, with which the phonons were calculated, can hide a weak charge-density wave. For the sums over the Fermi surface, the phonons and their coupling were interpolated onto a much denser mesh.", "Spin–orbit coupling is left out, which may matter with Bi.", "A transition temperature of zero means that none was found down to 0.1 K."], "caution": "Some of these results are doubtful; see the notes after them.", "structure": {"cell": {"a": 4.167, "c": 29.367}, "sites": [["Sc", "2a", 0, 0, 0], ["Sc", "4e", 0, 0, 0.2014], ["Sc", "4e", 0, 0, 0.4073], ["Bi", "4e", 0, 0, 0.0992], ["Bi", "4e", 0, 0, 0.3031], ["Se", "2b", 0, 0, 0.5]], "relaxed_in": "r²SCAN+rVV10", "starting_structure": "a calculated one from the Alexandria database"}, "values": {"electron_phonon_coupling_lambda": 0.37, "lambda_by_the_element_that_moves": {"Sc": 0.2, "Bi": 0.13, "Se": 0.04}, "three_lowest_branches_share_of_lambda_percent": 27, "most_strongly_coupled_share_of_the_zone_that_gives_half_of_lambda_percent": 34, "superconducting_temperature_K": 0.0, "superconducting_temperature_at_other_mu_star_K": {"0.10": 0.27, "0.16": 0}, "superconducting_temperature_anisotropic_K": 6.0, "sommerfeld_coefficient_with_phonon_enhancement_mJ_per_K2_per_mol_of_formula_units": 9.3, "states_of_both_spins_at_fermi_level_per_eV_per_atom": 0.29, "plasma_energy_eV": 2.6, "root_mean_square_fermi_speed_1e6_m_per_s": 0.48, "coupling_weighted_logarithmic_mean_phonon_energy_meV": 11, "coupling_weighted_root_mean_square_phonon_energy_meV": 14, "lambda_times_mean_square_phonon_energy_meV2": 71, "phonon_energy_below_which_half_of_lambda_lies_meV": 9.6, "highest_phonon_energy_meV": 30}, "ground_state": {"method": "r²SCAN+rVV10", "program": "dft", "energy_above_hull_meV_per_atom": 40, "magnetic_order": "none"}, "notes_on_the_results": {"notes": ["The values aren't for the structure given, but for the one to which it relaxes again in r²SCAN without dispersion forces, where its volume is 1.4% larger.", "The anisotropic transition temperature is from equations that let the gap vary over the Fermi surface, and follow the density of states away from the Fermi level. Its large difference from the isotropic one may rest on the coupling between a few states, which the mesh may not resolve.", "With an eighth of the points on the mesh for the Fermi surface, λ comes out within 1%. The full mesh's density of states is within 3% of the converged one. The phonons' own mesh wasn't refined. The phonons were calculated directly at none of the wavevectors that would double the primitive cell, so an instability there could be missed.", "A run warned that the anisotropic equations gave gaps of both signs. An assumed μ* can then stand for too little repulsion, so their transition temperature may be too high."]}, "run_times": {"this_property": ["r²SCAN single point, 2 runs (10 atoms): 8 s (49 k-points) and 19 s (400 k-points) on 4 vCPUs.", "r²SCAN relaxation (10 atoms, 243 k-points, 5 steps): 13 s on 16 vCPUs (AMD EPYC).", "r²SCAN DFPT electron–phonon coupling with its ground state, Boltzmann resistivity and Eliashberg equations (10 atoms, 243 k-points, 9-point q-mesh, 4,608-point fine k- and q-mesh): 66 min on 60 vCPUs (Intel Xeon).", "Together these used 66 vCPU-hours."]}}